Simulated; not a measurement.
{"formula": "C15H15NO3S", "space_group": "P-1", "property": "spin–orbit splittings at the band edges", "method": {"name": "r²SCAN with spin–orbit coupling", "program": "dft", "known_error": "In our tests on 11 semiconductors with no atom heavier than tellurium, r²SCAN's split-off energies were typically 5% under the measured ones (in Carrier and Wei, arXiv:cond-mat/0403409), while its gaps are usually too narrow, and its spin splittings have had only one test against measurement (Sakano et al., arXiv:1205.3005)."}, "notes": ["The bands, and so the gap, were made self-consistent with spin–orbit coupling, with no atom moved.", "The crystal has an inversion, which with time reversal keeps every level twofold, so no band's spins are split.", "Coordinates of k are in the reciprocal axes of the conventional cell.", "The remaining notes are on the crystal's structure and ground state.", "In a crystal of molecules, the gap in r²SCAN+rVV10 was typically 35 to 45% narrower than by G₀W₀ in our tests."], "values": {"r²SCAN_gap_without_the_coupling_eV": 3.98, "r²SCAN_gap_with_the_coupling_eV": 3.98, "valence_top_at": "Γ", "conduction_bottom_at": "near k = (0.5, 0, 0.08)", "valence_spin_splitting_meV": 0, "valence_spin_splitting_coefficient_α_eV_Å": 0, "conduction_spin_splitting_meV": 0, "conduction_spin_splitting_coefficient_α_eV_Å": 0}, "structure": {"cell": {"a": 6.35, "b": 10.281, "c": 10.626, "alpha": 81.35, "beta": 72.67, "gamma": 84.3}, "sites": [["C", "2i", 0.0075, 0.1747, 0.0192], ["C", "2i", -0.014, 0.5117, 0.7343], ["C", "2i", 0.0027, 0.3918, 0.8303], ["C", "2i", 0.1507, 0.7038, 0.1456], ["C", "2i", 0.1473, 0.8129, 0.0517], ["C", "2i", 0.1569, 0.2714, 0.9965], ["C", "2i", 0.1582, 0.3817, 0.9019], ["C", "2i", 0.1683, 0.8983, 0.5992], ["C", "2i", 0.2387, 0.9956, 0.6525], ["C", "2i", 0.2921, 0.7792, 0.5863], ["C", "2i", 0.3144, 0.4874, 0.8847], ["C", "2i", 0.4275, 0.9729, 0.6961], ["C", "2i", 0.4538, 0.1489, 0.316], ["C", "2i", 0.5018, 0.0757, 0.7569], ["C", "2i", 0.4823, 0.7545, 0.6278], ["H", "2i", -0.0085, 0.9095, 0.9061], ["H", "2i", 0.0206, 0.9135, 0.5666], ["H", "2i", 0.1465, 0.0903, 0.6598], ["H", "2i", 0.2711, 0.692, 0.2009], ["H", "2i", 0.2662, 0.8873, 0.0331], ["H", "2i", 0.2725, 0.2644, 0.055], ["H", "2i", 0.2371, 0.5859, 0.8694], ["H", "2i", 0.3018, 0.4604, 0.6156], ["H", "2i", 0.3071, 0.1692, 0.2824], ["H", "2i", 0.3687, 0.4807, 0.9735], ["H", "2i", 0.3191, 0.9169, 0.2804], ["H", "2i", 0.4219, 0.1723, 0.7375], ["H", "2i", 0.4197, 0.3378, 0.3828], ["H", "2i", 0.4613, 0.4784, 0.8004], ["H", "2i", 0.4611, 0.0502, 0.8649], ["O", "2i", 0.0193, 0.7041, 0.4739], ["O", "2i", 0.1744, 0.4108, 0.2494], ["O", "2i", 0.4085, 0.6148, 0.4102], ["N", "2i", 0.1696, 0.5271, 0.6246], ["S", "2i", 0.216, 0.6587, 0.5105]], "relaxed_in": "r²SCAN+rVV10", "starting_structure": "a measured one from the Crystallography Open Database"}, "ground_state": {"method": "r²SCAN+rVV10", "program": "dft", "energy_above_hull_meV_per_atom": 192, "magnetic_order": "none"}, "notes_on_the_results": {"notes": ["Without the coupling, neither edge is a threefold level that lies clear of the other bands, so no split-off energy is given.", "The remaining notes are on the crystal's structure and ground state.", "Its volume ends 8% smaller than in the measured structure from which it began. The calculation leaves out thermal and zero-point expansion."]}, "run_times": {"this_property": ["r²SCAN single point, 2 runs (70 atoms): 13 s (60 k-points) and 27 s (16 k-points) on 16 vCPUs.", "r²SCAN single point with band energies, 2 runs (70 atoms, 16 k-points): 16 s (bands at 47 k-points) and 22 s (bands at 86 k-points) on 16 vCPUs (AMD EPYC).", "r²SCAN+SOC single point with band energies (70 atoms, 16 k-points, with a search for the band edges over many further k-points): 20 s on 16 vCPUs (AMD EPYC).", "Together these used 26 vCPU-minutes."]}}